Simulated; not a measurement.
{"formula": "Np(OH)2Cl", "space_group": "P2_1/m", "property": "effective masses", "method": {"name": "r²SCAN without spin–orbit coupling or phonons, as the bare bands' conductivity masses, averaged over each edge's carriers at 300 K", "program": "The DFT code and BoltzTraP2 26.3.1"}, "notes": ["A carrier's mass is the harmonic mean over directions.", "The distance to the next band is the least at one k-point, among the states within 0.1 eV of the edge.", "The masses are averaged over magnetic domains.", "The moments are held in their order, which a real crystal may have lost at 300 K. Another order, even of nearly the same energy, can halve or double a heavy mass.", "Values are capped at 50 mₑ. A heavier mass is only rough, and the interpolation's noise can make it far too light.", "In reality an actinide's 5f bands are much changed by spin–orbit coupling and by correlation, which are left out, so the figures for any edge that is made of them are only a rough guide.", "The remaining notes are on the crystal's structure and ground state.", "A partly filled 5f shell has several states in r²SCAN, and a calculation can end in one that is up to 0.1 eV per atom above the lowest, with another gap and another ranking of the magnetic orders.", "The ground state's moments on neptunium are the spins alone, without the orbital moments that spin–orbit coupling brings. The real moments on neptunium, and their order, may be quite different, or they may vanish.", "r²SCAN puts the filled 5f levels of neptunium too high and the empty ones too low, so the real gap may be much wider than r²SCAN's, as it was by 1.5 to 2 eV in our tests of three dioxides.", "With spin–orbit coupling a gap in r²SCAN is usually too narrow, so it needn't be nearer the real one than the gap without.", "r²SCAN can choose the wrong magnetic order, or give one to a crystal that really has none."], "caution": "Some of these results are doubtful; see the notes after them.", "values": {"electron_mass_mₑ": 40, "electron_masses_by_direction_mₑ": {"along b": 33, "normal to the bc plane": 36, "along c": "over 50"}, "electron_density_of_states_mass_mₑ": 23, "effective_density_of_conduction_states_at_300_K_per_cm3": 2.8e+21, "distance_to_the_next_conduction_band_of_its_spin_eV": 0.01, "hole_mass_mₑ": "over 50", "hole_masses_by_direction_mₑ": {"at 6° from a": 48, "along b": "over 50", "at 6° from the normal to the ab plane": "over 50"}, "hole_density_of_states_mass_mₑ": 23, "effective_density_of_valence_states_at_300_K_per_cm3": 2.9e+21, "distance_to_the_next_valence_band_of_its_spin_eV": 0.02}, "structure": {"cell": {"a": 6.277, "b": 3.929, "c": 6.862, "beta": 114.34}, "sites": [["Np", "2e", 0.1844, 0.25, 0.366], ["O", "2e", 0.0822, 0.25, 0.6687], ["O", "2e", 0.6024, 0.25, 0.4231], ["H", "2e", 0.207, 0.25, 0.8108], ["H", "2e", 0.6057, 0.25, 0.2835], ["Cl", "2e", 0.7458, 0.25, 0.9396]], "relaxed_in": "r²SCAN", "starting_structure": "a calculated one from the Open Quantum Materials Database"}, "ground_state": {"method": "r²SCAN", "program": "dft", "energy_above_hull_meV_per_atom": 0, "magnetic_order": "antiferromagnetic"}, "notes_on_the_results": {"notes": ["Electrons: 32.9 mₑ along b, 36.0 normal to the bc plane and 58 along c, with a harmonic mean of 39.9. Their density-of-states mass, with all bands and valleys, is 23.0 mₑ. At the edge's own wavevector, the next band of its spin lies 0.10 eV higher. Among the states within 0.1 eV of the edge, that vertical distance falls to about 0.01 eV.", "Holes: 47.5 mₑ at 6° from a, 74 along b and 200 at 6° from the normal to the ab plane, with a harmonic mean of 76. Their density-of-states mass, with all bands and valleys, is 23.5 mₑ. At the edge's own wavevector, the next band of its spin lies 0.06 eV lower. Among the states within 0.1 eV of the edge, that vertical distance falls to about 0.02 eV.", "The gap of these bands, 1.89 eV, is well under HSE06's, 3.65, so their edges may be other states than the real ones, or have other shapes.", "The magnetic cell is twice as large as the crystal's primitive cell. That folds the bands, so the next band can be the same one, brought from another wavevector."], "on_the_method": {"known_error": "We have no test on magnets or on bands as narrow as its electrons' and holes', whose masses depend strongly on the functional, and whose real carriers often hop as small polarons."}}, "run_times": {"this_property": ["r²SCAN single point with band energies, 5 runs (24 atoms, 120 k-points, spin-polarised): from 45 s (bands at 95 k-points) to 3.4 min (bands at 320 k-points) on 16 vCPUs, summing to 10 min.", "BoltzTraP2, band interpolation and Boltzmann transport (24 atoms, 28 bands, 111 irreducible k-points): 13 s on 4 vCPUs (AMD EPYC).", "Together these used 2.7 vCPU-hours."]}}